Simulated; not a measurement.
{"formula": "C4H2P2OCl4", "space_group": "P-42_1m", "property": "band gap", "method": {"name": "HSE06, without phonons or spin–orbit coupling, but for the values that name the coupling", "program": "dft", "known_error": "In our tests on crystals of molecules or rare-gas atoms, HSE06's gap was 2 to 4.6 eV narrower than our G₀W₀'s and 3.8 narrower than one measured band gap, though 0.3 above one edge of absorption."}, "values": {"band_gap_eV": 4.27, "gap_type": "indirect", "valence_top_at": "Γ", "conduction_bottom_at": "M", "least_direct_gap_eV": 4.34, "least_direct_gap_at": "M", "band_gap_with_spin_orbit_eV": 4.27}, "structure": {"cell": {"a": 8.995, "c": 6.091}, "sites": [["C", "4e", 0.0557, 0.5557, 0.2622], ["C", "4e", 0.0859, 0.5859, 0.0464], ["H", "4e", 0.1073, 0.6073, 0.4026], ["P", "4e", 0.2185, 0.7185, 0.9451], ["O", "2c", 0, 0.5, 0.9125], ["Cl", "8f", 0.0828, 0.8318, 0.7269]], "relaxed_in": "r²SCAN+rVV10", "starting_structure": "a measured one from the Crystallography Open Database"}, "ground_state": {"method": "r²SCAN+rVV10", "program": "dft", "energy_above_hull_meV_per_atom": 291, "band_gap_eV": 3.48, "magnetic_order": "none"}, "notes_on_the_results": {"notes": ["Spin–orbit coupling doesn't change the gap in r²SCAN on this structure, and so is taken not to change HSE06's."]}, "run_times": {"this_property": ["HSE06 single point with band energies (26 atoms, 3×3×3 k-mesh, bands at 5 k-points): 36 s on 16 vCPUs (Intel Xeon).", "r²SCAN single point, 2 runs (26 atoms): 22 s (24 k-points) and 38 s (72 k-points) on 4 vCPUs (Intel Xeon).", "r²SCAN single point with band energies, 2 runs (26 atoms, 24 k-points): 10 s (bands at 22 k-points) and 26 s (bands at 59 k-points) on 16 vCPUs (Intel Xeon).", "r²SCAN single point with band energies (26 atoms, 24 k-points, bands at 12 k-points): 39 s on 4 vCPUs (Intel Xeon).", "r²SCAN+SOC single point with band energies (26 atoms, 24 k-points, with a search for the band edges over many further k-points): 1.8 min on 16 vCPUs (Intel Xeon).", "Together these used 54 vCPU-minutes.", "Of these, the runs added for a study of the band edges with spin–orbit coupling (methods run: r²SCAN, r²SCAN+SOC) used 44 vCPU-minutes.", "A calculation may also rest on runs that weren't added for it."]}}